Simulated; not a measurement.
{"formula": "Rb2Mg2SeS2", "space_group": "C2/m", "property": "electric field gradients and quadrupole couplings", "method": {"name": "r²SCAN+rVV10", "program": "dft", "known_error": "In our tests on 74 crystals, 83 quadrupole couplings of various elements lay typically 10% from the measured ones, and within 25% four times in five, though small ones can be far off."}, "notes": ["The gradients are for atoms at rest. Vzz is the tensor's principal value of largest size. A coupling is the size of eQVzz/h, for the isotope's tabulated quadrupole moment Q (Stone, IAEA, INDC(NDS)-0833, 2021).", "The remaining notes are on the crystal's structure and ground state.", "The gap in r²SCAN+rVV10 is typically 20 to 30% too narrow, by our tests."], "caution": "Some of these results are doubtful; see the notes after them.", "structure": {"cell": {"a": 14.156, "b": 4.115, "c": 8.416, "beta": 125.59}, "sites": [["Rb", "4i", 0.438, 0, 0.6415], ["Mg", "4i", 0.1969, 0, 0.0729], ["Se", "2a", 0, 0, 0], ["S", "4i", 0.1863, 0, 0.765]], "relaxed_in": "r²SCAN+rVV10", "starting_structure": "a calculated one from the Alexandria database"}, "values": {"sites": {"Rb": {"Vzz_1e21_V_per_m2": 6.1, "asymmetry": 0.56, "isotope": "87Rb", "quadrupole_coupling_size_MHz": 19.7, "highest_NQR_line_MHz": 10.3}, "Mg": {"Vzz_1e21_V_per_m2": 0.72, "asymmetry": 0.62, "Vzz_axis": "at 88° to its shortest bond (to Se)", "isotope": "25Mg", "quadrupole_coupling_size_MHz": 3.46, "highest_NQR_line_MHz": 0.975}, "Se": {"Vzz_1e21_V_per_m2": 12.7, "asymmetry": 0.81}, "S": {"Vzz_1e21_V_per_m2": -1.94, "asymmetry": 0.81, "isotope": "33S", "quadrupole_coupling_size_MHz": 3.26, "highest_NQR_line_MHz": 1.8}}}, "ground_state": {"method": "r²SCAN+rVV10", "program": "dft", "energy_above_hull_meV_per_atom": 44, "magnetic_order": "none"}, "notes_on_the_results": {"notes": ["Where the asymmetry is near 1, Vzz's sign and axis say little."]}, "run_times": {"this_property": ["r²SCAN+rVV10 single point with electric field gradients (7 atoms, 225 k-points): 25 s on 4 vCPUs (Intel Xeon)."]}}